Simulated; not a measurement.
{"formula": "CuPd2O4", "space_group": "Fd-3m", "property": "plasma frequency and Fermi velocity", "method": {"name": "r²SCAN+U (U = 3 eV on Cu)", "program": "The DFT code and BoltzTraP2 26.3.1", "known_error": "In our tests on 28 metals, its plasma frequencies missed the measured ones by 13% in the median and were mostly too high, most of all in the magnets Fe and FeSn, at 1.7 and 2.6 times the measured."}, "notes": ["BoltzTraP2 interpolated the bands from 56 irreducible k-points. The sums over the Fermi surface are at 300 K, without spin–orbit coupling. The plasma frequency is Drude's, unscreened. All electrons are taken to have one mean free path λ, which isn't calculated. Correlations that make electrons heavier are left out."], "caution": "The crystal's structure or ground state is in some doubt; see the notes after the results.", "structure": {"origin_choice": 2, "cell": {"a": 8.641}, "sites": [["Cu", "8a", 0.125, 0.125, 0.125], ["Pd", "16d", 0.5, 0.5, 0.5], ["O", "32e", 0.2613, 0.2613, 0.2613]], "relaxed_in": "r²SCAN+U (U = 3 eV on Cu)", "starting_structure": "a calculated one from the Open Quantum Materials Database"}, "values": {"plasma_frequency_eV": 2.28, "rms_fermi_velocity_1e5_m_per_s": 2.39, "resistivity_times_mean_free_path_1e-16_ohm_m2": 25.1}, "ground_state": {"method": "r²SCAN+U", "program": "dft", "energy_above_hull_meV_per_atom": 132, "magnetic_order": "none"}, "notes_on_the_results": {"notes": ["On their own k-mesh, these sums have 0.40 states per eV and atom at the Fermi level.", "The remaining notes are on the crystal's structure and ground state.", "The crystal comes out as a metal with its U, which suits insulators: a U favours moments, and an order of charges or orbitals that would open a gap can be missed."]}, "run_times": {"this_property": ["r²SCAN+U single point with band energies, 2 runs (14 atoms, 8×8×8 k-mesh): 11 s (bands at 29 k-points) and 15 s (bands at 56 k-points) on 4 vCPUs (AMD EPYC).", "r²SCAN+U single point with band energies (14 atoms, 8×8×8 k-mesh, bands at 320 k-points): 19 s on 16 vCPUs (AMD EPYC).", "BoltzTraP2, band interpolation and Boltzmann transport, 2 runs (14 atoms, 6 bands): 5 s (29 irreducible k-points) and 5 s (56 irreducible k-points) on 4 vCPUs (AMD EPYC).", "Together these used 7.5 vCPU-minutes."]}}